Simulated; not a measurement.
{"formula": "Pr2Ni12P7", "space_group": "P-6", "property": "optical response and colour of a metal", "method": {"name": "r²SCAN", "program": "our DFT code", "known_error": "In our tests on 21 metals, its reflectance near 633 nm missed the measured one by 4 percentage points in the median, but by 19 to 28 in copper, TiN and AuAl₂, and in an earlier test by 38 in VN."}, "notes": ["The spectrum is that of independent particles, without local fields or spin–orbit coupling. The free electrons' damping isn't calculated, but taken as 0.1 eV. The transitions between bands are smeared by 0.1 eV, and their lifetimes, which would smooth peaks and dips, are left out.", "A reflectance is a flat surface's at normal incidence, and the colour is that of its mirror reflection in daylight. They and ε are means over polarisations. The film is free-standing and has that mean ε, and the sunlight is AM1.5G. The sphere is far smaller than the wavelength, and a value for a range is a mean over photon energy.", "The 4f electrons of Pr are held in the core, so every transition from or to them is missing.", "The lowest plasmon is taken as the first energy at which ε₁ rises through zero with an ε₂ under 2, or under 5 if that zero is sharp. The strongest peak of energy loss can lie far higher. Over 8 eV ε₁ often grazes zero, so the plasmon can be many eV wide, and another zero could have counted. Its energy hasn't been tested against measurement.", "The remaining notes are on the crystal's structure and ground state.", "Pr is calculated as trivalent, with its 4f electrons held in the core, so their moment and levels are left out. Its PAW file is pslibrary's, regenerated with an added f projector that was set by agreement with VASP."], "structure": {"cell": {"a": 9.053, "c": 3.747}, "sites": [["Pr", "1a", 0, 0, 0], ["Pr", "1d", "1/3", "2/3", 0.5], ["Ni", "3j", 0.0963, 0.3931, 0], ["Ni", "3j", 0.3958, 0.2103, 0], ["Ni", "3k", 0.0447, 0.759, 0.5], ["Ni", "3k", 0.552, 0.1268, 0.5], ["P", "1e", "2/3", "1/3", 0], ["P", "3j", 0.0693, 0.6323, 0], ["P", "3k", 0.2705, 0.0368, 0.5]], "relaxed_in": "r²SCAN", "starting_structure": "a calculated one from the Materials Project"}, "values": {"unscreened_plasma_energy_of_free_electrons_eV": 2.05, "least_unscreened_plasma_energy_over_polarisations_eV": 1.37, "polarisation_of_plasmon_and_onset": "along c", "lowest_plasmon_eV": 18.1, "interband_onset_eV": null, "reflectance_percent": {"450 nm": 41, "550 nm": 46, "633 nm": 50, "650 nm": 50}, "permittivity_at_633_nm": {"ε1": -0.69, "ε2": 15}, "interband_ε2": {"0.5 eV": 92, "0.75 eV": 54, "1 eV": 42, "1.25 eV": 30, "1.5 eV": 20, "2 eV": 14, "3 eV": 10, "5 eV": 7.7}, "plasmonic_quality_−ε1/ε2_at_633_nm": 0.05, "colour_CIELAB": {"L*": 73, "a*": 2, "b*": 6, "C*": 7}, "sunlight_absorbed_by_an_opaque_piece_percent": 45, "daylight_through_a_10_nm_film_percent": 34, "width_of_hyperbolic_range_eV": 0.0, "absorption_of_a_small_sphere_in_water_um2_per_um3": {"400 to 700 nm": 18, "700 to 1350 nm": 6.3}, "mean_interband_ε2_from_800_to_2500_nm": 44}, "ground_state": {"method": "r²SCAN", "program": "our DFT code", "energy_above_hull_meV_per_atom": 37, "magnetic_order_without_4f_moments": "none"}, "notes_on_the_results": {"notes": ["The free electrons' plasma energy is 2.05 eV (1.4 across c and 3.0 along c). The plasmon is given for light polarised along c, where the crystal conducts best. That polarisation's ε₁ first rises through zero at 1.71 eV, but with an ε₂ of 12 that is too damped to count as a plasmon. The lowest zero that is sharp, or has little loss, is the plasmon at 18.10 eV.", "For light polarised along c, the ε₂ of the transitions between bands is already over 1 at 0.3 eV, the lowest energy that is looked at, so no onset is given. A clear window, in which it stays under 1 just above the plasmon, is looked for only where the plasmon lies under 5 eV.", "At 633 nm, by axis, ε is −2.3 + 15i across c and 2.5 + 14i along c. Depending on the polarisation, it reflects 52% across c and 45% along c, a contrast of 7 points.", "The absorption of a small sphere of it in water has no strong, clear peak between 0.5 and 5 eV, but rises to 43 μm² per μm³ by 5 eV. The sphere's plasmon needs ε₁ near −3.5 and a small ε₂.", "From 0.3 eV, the lowest energy that is looked at, to 0.99 eV, ε₁ is negative for one polarisation and positive for another, and that is the widest of several such stretches. But to count as hyperbolic it has to be larger in size than ε₂ in both, and no such range is 0.05 eV wide. Within that stretch it comes nearest at 0.48 eV, where ε is 21 + 91i across c and −25 + 113i along c."]}, "run_times": {"this_property": ["Our DFT code, r²SCAN single point with independent-particle optics (21 atoms, 300 k-points, 294 bands, k·p interpolation between the k-points): 56 s on 16 vCPUs (AMD EPYC)."]}}